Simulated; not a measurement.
{"material": "amorphous Si₅₂B₄₈ oxide", "family": "silicate glasses and oxynitrides", "design": {"base": "Si", "second": "B", "second_percent": 48, "third": null, "third_percent": 0, "fourth": null, "fourth_percent": 0, "nitrogen": 0}, "nominal_atomic_percent": {"B": 17.39, "O": 63.77, "Si": 18.84}, "method": "One cell of this glass, which learned potentials quenched from the melt and DFT then relaxed. One cell's values scatter about the glass's. Springs kept the hot anions from pairing. So fast a quench leaves more disorder than a real glass has, and the composition may really crystallise or unmix. VASP then calculated the cells in r²SCAN+rVV10 at one k-point, without spin. A cell counts as relaxed if no force is over 0.15 eV/Å. A learned potential proposes how the ions follow a strain or a field, and directions in which it slides are pinned. That can leave one cell's modulus a fifth too high. The moduli are Voigt's averages, an upper bound. Neighbours are counted within 1.32 times the cation's usual distance to its three nearest anions, and their means are over the cations. The mean bond length averages each kind of bond's median. The formation energy is from the elements' crystals and molecules, whose runs had their own cutoff and k-meshes, with no correction. The electrons' responses are plain r²SCAN's. The spectrum is of independent electrons on a finer mesh, with the empty bands raised by HSE06's shift. Tauc's line is fitted where α is 30,000 to 200,000 per cm, and no gap is given where it ends well below the cells' lowest transitions. The index is at 633 nm, from ε∞ in a finite field, with that spectrum's dispersion.", "check_against_measurements": {"summary": "Against measurements on dense films and bulk glasses of oxides and oxynitrides, this method's mean error, and its root-mean-square error in a change, were: density 1% low and 5% (45 cases); Young's modulus 18% low and 21% (29 cases); index 1% high and 3% (34 cases); dielectric constant κ 3% low and 37% (76 cases); Tauc gap 13% low and 23% (31 cases, and 1 with no value). Over amorphous materials of all sorts, they were 1% high and 2% for 50 bond lengths, and 1% high and 13% for 53 coordination numbers. No formation energy or thermal conductivity was compared.", "properties": {"density": {"bar": "met", "least_change_taken_as_resolved": "12%"}, "Young's modulus": {"bar": "missed, with an error in a change of 21% (23% among films), against a bar of 11% and 64% for predicting no change", "least_change_taken_as_resolved": "26%"}, "refractive index": {"bar": "missed, with an error in a change of 4.1% among films, against a bar of 3.5% and 19% for predicting no change", "least_change_taken_as_resolved": "7%"}, "dielectric constant κ": {"bar": "missed, with an error in a change of 37% (45% among films), against a bar of 15% and 90% for predicting no change", "least_change_taken_as_resolved": "57%"}, "Tauc gap": {"bar": "missed, with an error in a change of 23%, against a bar of 9% and 39% for predicting no change", "least_change_taken_as_resolved": "26%"}, "mean bond length": {"bar": "missed, with an error in a change of 2.7% among films, against a bar of 2% and 22% for predicting no change", "least_change_taken_as_resolved": "4%"}, "mean coordination number": {"bar": "missed, with an error in a change of 13% (15% among films), against a bar of 10% and 69% for predicting no change", "least_change_taken_as_resolved": "17%"}}}, "atoms_in_the_cell": {"B": 18, "O": 65, "Si": 19}, "density_g_per_cm3": 1.919, "youngs_modulus_gpa": 25.419, "mean_coordination": 3.514, "mean_bond_length_angstrom": 1.515, "formation_energy_ev_per_atom": -2.767, "static_dielectric_constant": 3.276, "refractive_index": 1.43, "tauc_gap_ev": 8.468, "bulk_modulus_gpa": 18.967, "shear_modulus_gpa": 9.956, "electronic_dielectric_constant": 2.026, "hse06_gap_between_levels_at_gamma_ev": 7.388, "failures": [], "structure_from_the_learned_potential": {"cubic_cell_side_angstrom": 11.531, "positions_angstrom": {"B": [[10.053, 0.418, 3.875], [6.195, 6.601, 0.675], [3.502, 8.76, 9.995], [9.221, 0.621, 11.058], [8.768, 2.932, 0.4], [10.738, 6.786, 0.52], [10.783, 4.046, 6.216], [10.381, 2.893, 4.092], [9.983, 6.314, 7.052], [6.304, 0.582, 2.227], [1.292, 2.99, 7.122], [9.479, 9.642, 3.262], [6.728, 3.104, 10.411], [3.424, 10.956, 8.727], [4.202, 3.457, 4.022], [5.36, 7.082, 9.872], [1.734, 8.649, 5.395], [2.702, 7.772, 3.236]], "O": [[9.002, 8.79, 2.338], [5.863, 10.916, 10.531], [2.458, 7.848, 4.578], [9.518, 1.828, 0.098], [11.155, 6.899, 7.38], [6.861, 9.016, 4.073], [6.907, 5.135, 7.187], [0.467, 8.651, 9.135], [6.261, 6.806, 10.863], [4.311, 10.666, 7.743], [0.458, 0.141, 9.736], [4.764, 3.774, 7.896], [1.663, 8.352, 6.737], [2.77, 8.871, 2.406], [7.243, 6.964, 1.484], [4.845, 1.472, 6.562], [10.316, 3.012, 5.439], [6.493, 0.183, 3.526], [4.542, 3.764, 5.297], [9.56, 7.432, 0.24], [2.591, 2.876, 6.775], [10.039, 11.099, 11.341], [3.194, 11.52, 2.234], [5.156, 6.205, 8.856], [2.967, 6.535, 2.721], [0.991, 9.683, 4.879], [9.516, 11.004, 3.029], [5.304, 6.879, 3.719], [6.029, 1.989, 10.049], [3.665, 2.228, 3.716], [10.893, 5.855, 1.513], [0.7, 9.702, 0.0], [6.691, 4.227, 9.653], [2.567, 7.972, 10.596], [10.815, 3.946, 3.335], [2.838, 2.337, 1.205], [1.64, 2.396, 10.418], [4.769, 8.318, 9.836], [7.718, 6.397, 4.787], [0.456, 3.444, 1.017], [10.87, 9.547, 6.905], [10.666, 0.045, 5.055], [9.919, 5.046, 6.535], [9.989, 9.136, 4.43], [10.006, 1.719, 3.476], [5.02, 9.802, 1.281], [6.256, 7.562, 6.225], [3.078, 10.024, 9.653], [9.331, 3.894, 1.157], [0.543, 4.025, 6.645], [8.236, 0.475, 10.145], [2.852, 0.669, 8.768], [4.512, 10.048, 3.905], [0.3, 7.083, 11.302], [7.05, 11.502, 1.258], [0.737, 0.766, 0.736], [7.482, 3.1, 0.011], [5.326, 1.462, 1.852], [7.468, 9.178, 0.201], [6.135, 10.774, 5.891], [0.731, 2.089, 7.985], [8.798, 6.983, 7.193], [4.428, 4.359, 3.028], [5.075, 6.041, 1.204], [6.619, 0.311, 8.156]], "Si": [[5.45, 0.072, 7.077], [8.336, 8.101, 1.057], [10.794, 4.259, 1.742], [4.47, 5.934, 2.699], [0.992, 8.375, 10.64], [6.505, 7.504, 4.582], [0.121, 11.182, 11.252], [5.872, 4.823, 8.393], [6.331, 10.294, 0.42], [1.434, 1.318, 9.221], [3.854, 10.06, 2.421], [0.26, 8.376, 7.579], [1.391, 2.244, 0.482], [6.686, 0.543, 9.738], [4.185, 2.938, 6.652], [10.998, 10.014, 5.361], [6.028, 10.392, 4.352], [7.464, 6.446, 6.434], [3.741, 1.521, 2.252]]}}, "structure_relaxed_by_dft": {"cubic_cell_side_angstrom": 11.524, "positions_angstrom": {"B": [[10.044, 0.419, 3.868], [6.207, 6.588, 0.668], [3.519, 8.763, 9.993], [9.211, 0.61, 11.053], [8.757, 2.929, 0.407], [10.744, 6.785, 0.532], [10.763, 4.054, 6.22], [10.369, 2.89, 4.1], [9.957, 6.331, 7.041], [6.306, 0.595, 2.206], [1.288, 2.988, 7.119], [9.471, 9.627, 3.274], [6.715, 3.092, 10.404], [3.429, 10.96, 8.728], [4.212, 3.455, 4.015], [5.374, 7.078, 9.86], [1.738, 8.634, 5.398], [2.698, 7.758, 3.23]], "O": [[9.008, 8.762, 2.354], [5.86, 10.886, 10.516], [2.455, 7.827, 4.573], [9.505, 1.824, 0.092], [11.125, 6.915, 7.383], [6.86, 9.012, 4.045], [6.882, 5.131, 7.165], [0.475, 8.639, 9.146], [6.277, 6.8, 10.849], [4.299, 10.664, 7.726], [0.466, 0.139, 9.744], [4.736, 3.768, 7.891], [1.665, 8.345, 6.744], [2.769, 8.86, 2.401], [7.253, 6.951, 1.485], [4.837, 1.471, 6.544], [10.305, 3.01, 5.447], [6.482, 0.173, 3.5], [4.547, 3.766, 5.29], [9.569, 7.432, 0.238], [2.577, 2.875, 6.732], [10.033, 11.08, 11.348], [3.204, 11.512, 2.226], [5.151, 6.196, 8.849], [2.955, 6.519, 2.701], [0.994, 9.67, 4.877], [9.493, 10.991, 3.033], [5.284, 6.891, 3.686], [6.021, 1.965, 10.062], [3.671, 2.221, 3.715], [10.878, 5.854, 1.526], [0.718, 9.697, 0.016], [6.679, 4.203, 9.625], [2.585, 7.971, 10.594], [10.808, 3.953, 3.354], [2.829, 2.346, 1.216], [1.632, 2.404, 10.42], [4.783, 8.315, 9.825], [7.698, 6.389, 4.764], [0.445, 3.447, 1.028], [10.879, 9.562, 6.917], [10.674, 0.051, 5.042], [9.897, 5.064, 6.513], [9.98, 9.132, 4.451], [9.992, 1.722, 3.471], [5.032, 9.799, 1.291], [6.229, 7.562, 6.196], [3.096, 10.031, 9.662], [9.318, 3.883, 1.18], [0.519, 4.028, 6.677], [8.231, 0.452, 10.133], [2.865, 0.685, 8.783], [4.505, 10.032, 3.906], [0.324, 7.082, 11.322], [7.049, 11.514, 1.23], [0.738, 0.77, 0.747], [7.477, 3.116, 0.006], [5.326, 1.479, 1.841], [7.475, 9.17, 0.215], [6.132, 10.77, 5.874], [0.743, 2.081, 7.987], [8.763, 6.993, 7.176], [4.436, 4.355, 3.018], [5.081, 6.031, 1.187], [6.606, 0.313, 8.145]], "Si": [[5.444, 0.072, 7.061], [8.347, 8.09, 1.063], [10.777, 4.262, 1.762], [4.459, 5.925, 2.674], [1.009, 8.368, 10.649], [6.488, 7.501, 4.553], [0.122, 11.171, 11.26], [5.854, 4.812, 8.377], [6.336, 10.284, 0.418], [1.44, 1.319, 9.229], [3.853, 10.047, 2.418], [0.264, 8.377, 7.589], [1.383, 2.253, 0.493], [6.681, 0.524, 9.73], [4.17, 2.935, 6.637], [10.999, 10.015, 5.367], [6.025, 10.384, 4.337], [7.436, 6.445, 6.412], [3.744, 1.523, 2.245]]}}, "run_times": ["melt and quench on the learned potential PET-MAD-S 1.6, 6 runs (97 to 102 atoms): 4,270 to 4,907 s each on 4 vCPUs (AMD EPYC).", "r²SCAN+rVV10 relaxation in VASP, 6 runs (97 to 102 atoms): 249 to 910 s each on 16 vCPUs (AMD EPYC, Intel Xeon).", "r²SCAN response to a field in VASP, 4 runs (97 to 102 atoms): 766 to 1,856 s each on 16 vCPUs (AMD EPYC, Intel Xeon).", "r²SCAN response to a field in VASP (again, by damped steps, as the Born charges had missed their sum rule), 2 runs (102 atoms): 1,504 to 1,667 s each on 16 vCPUs (AMD EPYC).", "r²SCAN+rVV10 force constants in VASP, 4 runs (97 to 102 atoms): 583 to 870 s each on 16 vCPUs (AMD EPYC).", "r²SCAN+rVV10 elastic constants in VASP, 6 runs (97 to 102 atoms): 715 to 1,002 s each on 16 vCPUs (AMD EPYC, Intel Xeon).", "HSE06 levels in VASP, 4 runs (97 to 102 atoms): 106 to 145 s each on 16 vCPUs (AMD EPYC, Intel Xeon).", "r²SCAN optical spectrum in VASP, 4 runs (97 to 102 atoms): 381 to 402 s each on 16 vCPUs (AMD EPYC, Intel Xeon)."]}